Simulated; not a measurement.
{"formula": "IrS2", "space_group": "Pnma", "property": "relaxed structure and ground state", "method": {"name": "PBE", "program": "VASP 6.6.1", "in_general": "The crystal is relaxed with density functional theory in VASP, a plane-wave PAW code, using PBE, a GGA functional, with spin. DFT starts from a learned potential's guess (PET-MAD or PET-OMat) where that lies near the starting structure, and from the starting structure too where the guess goes far. A few collinear magnetic orders are tried wherever a moment survives, and the relaxation keeps the starting symmetry unless such an order lowers it. All this is at 0 K, for perfectly ordered crystals, without zero-point energy, spin–orbit coupling, a Hubbard U or long-range dispersion forces. VASP gives the energies, forces and stresses, and our own optimiser moves the atoms and the cell, with the stress corrected for the finite cutoff."}, "values": {"volume_Å3_per_atom": 17.11, "density_g_per_cm3": 8.29, "formation_energy_eV_per_atom": -0.409, "band_gap_eV": 0.49, "least_direct_gap_eV": 0.6, "magnetic_order": "none"}, "structure": {"cell": {"a": 20.033, "b": 3.609, "c": 5.681}, "sites": [["Ir", "4c", 0.0774, 0.25, 0.0732], ["Ir", "4c", 0.304, 0.25, 0.0602], ["S", "4c", 0.1236, 0.25, 0.4538], ["S", "4c", 0.2627, 0.25, 0.6812], ["S", "4c", 0.3595, 0.25, 0.4367], ["S", "4c", 0.4911, 0.25, 0.7214]], "relaxed_in": "PBE", "starting_structure": "a measured one from the Crystallography Open Database", "before_relaxation": {"space_group": "Pnma", "cell": {"a": 19.791, "b": 3.567, "c": 5.624}, "sites": [["Ir", "4c", 0.0769, 0.25, 0.076], ["Ir", "4c", 0.3038, 0.25, 0.0599], ["S", "4c", 0.1247, 0.25, 0.4531], ["S", "4c", 0.2631, 0.25, 0.672], ["S", "4c", 0.3585, 0.25, 0.4388], ["S", "4c", 0.4908, 0.25, 0.727]]}}, "measured": ["Measured at an unlisted temperature: a = 19.791 Å, b = 3.567 Å and c = 5.624 Å (Jobic et al., Journal of Solid State Chemistry 89, 315, 1990; COD 1538595). The relaxed volume is 3.5% larger. In the measured cell, the relaxed fractional coordinates put every atom within 0.06 Å of its measured place."], "notes_on_the_results": {"notes": ["Relaxed IrS₂: space group Pnma, 24 atoms in the primitive cell, 17.11 Å³ per atom, 8.29 g/cm³", "Neighbours: Ir1 has 6 S at 2.33 to 2.42 Å [IrS₆ octahedron, angles 80 to 101°]. Ir2 has 6 S at 2.31 to 2.41 Å [IrS₆ octahedron, angles 81 to 100°]. S1 has 3 Ir (1 at 2.35 and 2 at 2.39 Å). S2 has 3 Ir (1 at 2.31 and 2 at 2.35 Å) and 1 S at 2.39 Å. S3 has 3 Ir (2 at 2.33 and 1 at 2.41 Å) and 1 S at 2.39 Å. S4 has 3 Ir (1 at 2.41 and 2 at 2.42 Å). The shortest Ir–Ir distance is 3.61 Å.", "Formation energy: −0.409 eV per atom, from fcc Ir (space group Fm-3m) and orthorhombic S₈ (space group Fddd).", "Magnetism: no moments survive from a start with parallel spins.", "Band gap (PBE): 0.49 eV, indirect, from a point near k = (0, 0.15, 0.17) to a point near k = (0, 0, 0.11). At their nearest, the two edges' k-points lie 0.27 Å⁻¹ apart. The least direct gap is 0.60 eV, at a point near k = (0, 0, 0.1). Here k is in the reciprocal axes of the conventional cell."]}, "run_times": {"this_calculation": ["VASP, PBE single point, 3 runs (24 atoms): from 69 s (48 k-points) to 2.5 min (96 k-points) on 32 vCPUs, summing to 5.6 min.", "The learned potential PET-OMat, finite-difference Hessian to precondition DFT's relaxation (24 atoms): 9 s on 4 vCPUs (AMD EPYC).", "VASP, PBE relaxation (24 atoms, 24 k-points, 3 steps): 2.8 min on 32 vCPUs (AMD EPYC).", "VASP, PBE single point with band energies (24 atoms, 48 k-points, bands at 127 k-points): 4.2 min on 32 vCPUs (AMD EPYC).", "Together these used 6.7 vCPU-hours."]}}